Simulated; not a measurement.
{"formula": "LiTaTeO6", "space_group": "R3", "property": "phonon spectrum", "method": {"name": "harmonic phonons by finite displacements in r²SCAN", "program": "The DFT code for the forces and phonopy 4.13 for the dynamical matrices, with our own scripts for the force constants, their interpolation and the sums", "known_error": "In our tests of r²SCAN on insulators without moments, the highest optical frequency at Γ, without any longitudinal shift, was typically 1.3% from the measured one (91 crystals) and the entropy at 298 K 1.2% (62), with nine in ten within about 6 and 4%, but one soft polar mode was 30% too low. Those tests had phonopy's usual interpolation, and not this one, which hasn't been tested against measurement. It's least sure for the softest sound waves, which it can make too stiff or too soft, and so for the displacements, above all in layers, chains or molecules."}, "notes": ["The force constants are from frozen waves at 4 distinct wavevectors, on a superlattice that is at least 10 Å across.", "The LO–TO splitting is from Born charges and ε∞ found by perturbation theory with r²SCAN.", "The optical frequencies at Γ are without the shift of the longitudinal modes.", "The sums over the modes are given whether or not the crystal survives to each temperature, and leave out anharmonicity and thermal expansion.", "An instability between the calculated wavevectors could be missed, as could a weak one to a uniform strain.", "The Debye temperature is that of a Debye spectrum with the same mean frequency, and can lie far from the usual one, which rests on the sound waves.", "Wavevectors q are in the reciprocal axes of the conventional cell.", "The values leave out spin–orbit coupling.", "The remaining notes are on the crystal's structure and ground state.", "In a wide-gap oxide of Ti, V, Nb, Ta, Mo or W, the gap in r²SCAN is typically 0 to 15% below the measured edge of absorption, by our tests."], "structure": {"cell": {"a": 5.124, "c": 13.428}, "sites": [["Li", "3a", 0, 0, 0], ["Ta", "3a", 0, 0, 0.28], ["Te", "3a", 0, 0, 0.7807], ["O", "9b", 0.0137, 0.4064, 0.536], ["O", "9b", 0.0458, 0.7065, 0.3691]], "relaxed_in": "r²SCAN", "starting_structure": "a calculated one, made by putting other elements into a structure from the Materials Project or the Crystallography Open Database and relaxing it with the learned potential PET-OMat"}, "values": {"has_imaginary_modes": false, "highest_frequency_cm-1": 940, "optical_frequencies_at_gamma_cm-1": [177, 177, 203, 216, 216, 231, 262, 262, 291, 342, 384, 384, 403, 427, 427, 445, 467, 467, 671, 671, 675, 693, 693, 914], "highest_longitudinal_frequency_at_gamma_cm-1": 935, "frequencies_at_zone_boundary_cm-1": {"q = (0, 1/2, 1)": [82, 88, 111, 182, 186, 208, 218, 249, 272, 283, 307, 314, 339, 364, 374, 427, 436, 448, 466, 474, 508, 652, 676, 678, 689, 864, 906], "q = (1/2, 0, 1/2)": [124, 143, 148, 160, 174, 207, 224, 232, 252, 266, 316, 331, 360, 372, 399, 403, 415, 429, 439, 485, 517, 591, 620, 717, 729, 865, 924], "q = (0, 0, 3/2)": [137, 137, 146, 166, 166, 220, 220, 223, 270, 300, 300, 314, 369, 388, 388, 432, 433, 433, 449, 449, 471, 620, 620, 729, 729, 846, 940]}, "dispersion_cm-1": {"(ζ, 0, 0)": {"ζ = 0": [0, 0, 0, 177, 200, 203, 216, 231, 248, 262, 288, 291, 342, 384, 397, 403, 427, 445, 463, 467, 514, 671, 671, 675, 693, 882, 914], "ζ = 3/4*": [88, 132, 144, 173, 189, 198, 221, 238, 267, 279, 309, 329, 355, 368, 402, 407, 420, 432, 452, 479, 497, 622, 661, 675, 727, 859, 927], "ζ = 3/2": [82, 88, 111, 182, 186, 208, 218, 249, 272, 283, 307, 314, 339, 364, 374, 427, 436, 448, 466, 474, 508, 652, 676, 678, 689, 864, 906]}, "(ζ, ζ, 0)": {"ζ = 0": [0, 0, 0, 177, 200, 203, 216, 231, 248, 262, 288, 291, 342, 384, 397, 403, 427, 445, 463, 467, 514, 671, 671, 675, 693, 882, 914], "ζ = 1/3*": [103, 125, 137, 167, 191, 207, 228, 233, 252, 300, 313, 326, 346, 374, 381, 407, 420, 425, 460, 502, 503, 613, 668, 676, 718, 869, 908], "ζ = 1/2": [82, 88, 111, 182, 186, 208, 218, 249, 272, 283, 307, 314, 339, 364, 374, 427, 436, 448, 466, 474, 508, 652, 676, 678, 689, 864, 906]}, "(0, 0, ζ)": {"ζ = 0": [0, 0, 0, 177, 177, 203, 216, 216, 262, 262, 285, 335, 384, 384, 402, 413, 427, 427, 453, 467, 467, 671, 671, 693, 693, 856, 935], "ζ = 3/4*": [82, 83, 113, 177, 186, 199, 200, 234, 275, 281, 289, 327, 374, 385, 391, 422, 429, 430, 457, 464, 465, 636, 643, 715, 717, 851, 938], "ζ = 3/2": [137, 137, 146, 166, 166, 220, 220, 223, 270, 300, 300, 314, 369, 388, 388, 432, 433, 433, 449, 449, 471, 620, 620, 729, 729, 846, 940]}}, "density_of_states": {"bin_width_cm-1": 50, "percent_of_modes": [0, 3, 8, 8, 11, 7, 9, 9, 12, 8, 3, 0, 5, 6, 4, 0, 0, 4, 4]}, "mean_frequency_cm-1": 401, "mean_frequency_by_element_cm-1": {"Li": 356, "Ta": 183, "Te": 268, "O": 466}, "debye_temperature_of_the_mean_frequency_K": 769, "widest_gap_cm-1": 117, "branch_groups": [{"branches": 3, "range_cm-1": [0, 153], "kinetic_energy_percent": {"Ta": 58, "Te": 23, "O": 17}}, {"branches": 18, "range_cm-1": [160, 517], "kinetic_energy_percent": {"O": 65, "Li": 16, "Te": 12}}, {"branches": 4, "range_cm-1": [591, 729], "kinetic_energy_percent": {"O": 97}}, {"branches": 1, "range_cm-1": [846, 882], "kinetic_energy_percent": {"O": 96}}, {"branches": 1, "range_cm-1": [905, 940], "kinetic_energy_percent": {"O": 97}}], "zero_point_energy_meV_per_atom": 74.5, "vibrational_free_energy_meV_per_atom": {"50 K": 74, "100 K": 73, "200 K": 66, "298 K": 53, "600 K": -24, "1000 K": -181}, "vibrational_entropy_J_per_K_mol_atoms": {"50 K": 0.7, "100 K": 3.3, "200 K": 10.3, "298 K": 16.7, "600 K": 31.2, "1000 K": 43.3}, "isochoric_heat_capacity_J_per_K_mol_atoms": {"50 K": 1.8, "100 K": 6.4, "200 K": 14.0, "298 K": 18.1, "600 K": 22.7, "1000 K": 24.1}, "isochoric_specific_heat_at_298_K_J_per_g_K": 0.397, "mean_on_site_force_constant_N_per_m": {"Li": 57, "Ta": 510, "Te": 736, "O": 250}, "rms_displacement_along_one_axis_at_298_K_Å": {"Li": 0.119, "Ta": 0.052, "Te": 0.049, "O": 0.075}, "rms_displacement_along_one_axis_at_0_K_Å": {"Li": 0.088, "Ta": 0.026, "Te": 0.026, "O": 0.054}, "rms_displacement_by_axis_at_298_K_Å": {"Li": {"c": 0.147, "perpendicular to c": 0.102}, "Ta": {"c": 0.052, "perpendicular to c": 0.052}, "Te": {"c": 0.047, "perpendicular to c": 0.05}, "O": {"c": 0.078, "perpendicular to c": 0.074}}}, "ground_state": {"method": "r²SCAN", "program": "dft", "energy_above_hull_meV_per_atom": 0, "magnetic_order": "none"}, "notes_on_the_results": {"notes": ["For the interpolation, each force constant, apart from the dipoles' part, which is summed by Ewald's method, is shared among its pair's periodic images, with weights that fall as the seventh power of their distance, and the shares are then adjusted to meet Born and Huang's conditions of rotational invariance and zero stress. That leaves the modes at the superlattice's own wavevectors as they were calculated.", "The zone's boundary is listed only where a wave doubles the cell. The softest mode there has 53% of its kinetic energy on Ta, 34% on Te and 12% on O.", "The dispersion's lines are in the reciprocal axes of the conventional cell, and run from Γ up to the wave that doubles the primitive cell. A point with * is interpolated, which is least sure for the lowest branches, and can make a real mode imaginary, or an imaginary one real. At ζ = 0 the longitudinal modes have their shift for that direction."]}, "run_times": {"this_property": ["r²SCAN single point, 19 runs (9 atoms, 200 k-points): 13 to 27 s each on 4 vCPUs (Intel Xeon), summing to 7.5 min.", "r²SCAN single point, 63 runs (18 atoms, 100 k-points): 5 to 21 s each on 16 vCPUs, summing to 13 min.", "r²SCAN DFPT permittivity and Born charges with their ground state (9 atoms, 98 k-points, further k-points of its own for the field's response): 10 s on 16 vCPUs (Intel Xeon).", "phonopy, phonon spectrum and thermal properties from given force constants (9 atoms): 4 s on 4 vCPUs (Intel Xeon).", "phonopy, phonon spectrum and thermal properties from given force constants (9 atoms): 26 s on 1 vCPU (Intel Xeon).", "phonopy, phonon density of states from given force constants (9 atoms): 11 s on 1 vCPU (Intel Xeon).", "phonopy, phonon dispersion from given force constants (9 atoms): 1 s on 1 vCPU (Intel Xeon).", "Together these used 3.9 vCPU-hours."]}}